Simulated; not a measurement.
{"formula": "SmPtSn", "space_group": "Pnma", "property": "surface energy and work function", "of": {"face": "(0 0 1)", "termination": "Sm, with PtSn at 0.87 Å beneath it as cut"}, "method": {"name": "r²SCAN on a slab", "program": "our DFT code", "known_error": "In our r²SCAN tests, work functions were 0.2 eV too low on average and up to 0.7 (37 faces of 16 crystals), and five elements' mean surface energies within 21% of measurement; compounds' are untested."}, "notes": ["The surface stress is rough: in our test on one face of a metal, it went from 0.8 to 1.9 N/m with the mesh and the thickness.", "The cut breaks 17.8 Sm–Pt (3.22 to 3.57 Å), 17.8 Sm–Sn (3.21 to 3.35 Å), 5.9 Pt–Sn (2.73 Å) and 5.9 Sm–Sm (3.78 Å) bonds per nm², for the two new faces together.", "The slab is bare and stoichiometric. A learned potential (PET-OMat) chose its cut and starting positions, from which r²SCAN relaxed it. A reconstruction may have been missed, and no other thickness was tried.", "The values leave out spin–orbit coupling.", "The remaining notes are on the crystal's structure and ground state.", "A real form can lie above another if it is made at high pressure or temperature. DFT can also misrank two forms, as r²SCAN puts rutile above anatase, and hcp Co above bcc.", "Sm is calculated as trivalent, with its 4f electrons held in the core, so their moment and levels are left out. Its PAW file is pslibrary's, regenerated with an added f projector that was set by agreement with VASP.", "The ground state's values with spin–orbit coupling are our DFT code's without it, plus the changes that VASP finds in r²SCAN, since our DFT code can't add it with our PAW files that hold 4f electrons in the core."], "values": {"surface_energy_J_per_m2": 1.33, "work_function_eV": 3.14, "tensile_surface_stress_averaged_over_directions_N_per_m": 2.0, "outer_atoms_move_out_from_slab_middle_A": {"Sm": -0.23}}, "structure": {"cell": {"a": 7.356, "b": 4.591, "c": 8.026}, "sites": [["Sm", "4c", 0.012, 0.25, 0.1961], ["Pt", "4c", 0.288, 0.25, 0.9098], ["Sn", "4c", 0.1773, 0.25, 0.5845]], "relaxed_in": "r²SCAN", "starting_structure": "a calculated one from the Materials Project", "slab": {"atoms": 24, "thickness_A": 16.1, "surface_cell": {"a": 4.59, "b": 7.36, "gamma": 90.0}}}, "ground_state": {"method": "r²SCAN", "program": "our DFT code", "energy_above_hull_meV_per_atom": 9, "magnetic_order_without_4f_moments": "none"}, "notes_on_the_results": {"notes": ["The remaining notes are on the crystal's structure and ground state.", "The crystal lies 9 meV per atom above another structure of this formula, one from the Materials Project in space group P-62m."]}, "run_times": {"this_property": ["The learned potential PET-OMat, first guess at the structure, which DFT may not use (12 atoms): 7 s on 4 vCPUs (AMD EPYC).", "The learned potential PET-OMat, screening and relaxations of candidate slabs, 3 runs (at most 112 atoms): from 30 s (1 face) to 3.5 min (14 faces) on 16 vCPUs (AMD EPYC), summing to 4.6 min.", "Our DFT code, r²SCAN relaxation in a fixed cell, 3 runs (24 atoms, cell with vacuum): from 81 s (40 k-points, 5 steps) to 94 s (32 k-points, 5 steps) on 16 vCPUs (Intel Xeon), summing to 4.4 min.", "Our DFT code, r²SCAN single point, 6 runs: from 22 s (12 atoms, 756 k-points) to 90 s (24 atoms, 96 k-points, cell with vacuum) on 16 vCPUs (Intel Xeon), summing to 5.2 min.", "Together these used 3.8 vCPU-hours.", "These runs were for 3 cuts of its faces together."]}}